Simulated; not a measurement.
{"material": "amorphous Si₆₆La₃₄ oxynitride with 26% N", "family": "silicate glasses and oxynitrides", "design": {"base": "Si", "second": "La", "second_percent": 34, "third": null, "third_percent": 0, "fourth": null, "fourth_percent": 0, "nitrogen": 26}, "nominal_atomic_percent": {"La": 12.98, "N": 16.07, "O": 45.75, "Si": 25.2}, "method": "One cell of this glass, which learned potentials quenched from the melt and DFT then relaxed. One cell's values scatter about the glass's. Springs kept the hot anions from pairing. So fast a quench leaves more disorder than a real glass has, and the composition may really crystallise or unmix. VASP then calculated the cells in r²SCAN+rVV10 at one k-point, without spin. A learned potential proposes how the ions follow a strain or a field, and directions in which it slides are pinned. That can leave one cell's modulus a fifth too high. The moduli are Voigt's averages, an upper bound. Neighbours are counted within 1.32 times the cation's usual distance to its three nearest anions, and their means are over the cations. The mean bond length averages each kind of bond's median. The formation energy is from the elements' crystals and molecules, with no correction. The electrons' responses are plain r²SCAN's. The spectrum is of independent electrons on a finer mesh, with the empty bands raised by HSE06's shift. Tauc's line is fitted where α is 30,000 to 200,000 per cm, and no gap is given where it ends well below the cells' lowest transitions. The index is at 633 nm, from ε∞ in a finite field, with that spectrum's dispersion.", "check_against_measurements": {"summary": "Against measurements on dense films and bulk glasses of oxides and oxynitrides, this method's mean error, and its root-mean-square error in a change, were: density 1% low and 5% (45 cases); Young's modulus 18% low and 21% (29 cases); index 1% high and 3% (34 cases); dielectric constant κ 3% low and 37% (76 cases); Tauc gap 13% low and 23% (31 cases, and 1 with no value). Over amorphous materials of all sorts, they were 1% high and 2% for 50 bond lengths, and 1% high and 13% for 53 coordination numbers. No formation energy or thermal conductivity was compared.", "properties": {"density": {"bar": "met", "least_change_taken_as_resolved": "12%"}, "Young's modulus": {"bar": "missed, with an error in a change of 21% (23% among films), against a bar of 11% and 64% for predicting no change", "least_change_taken_as_resolved": "26%"}, "refractive index": {"bar": "missed, with an error in a change of 4.1% among films, against a bar of 3.5% and 19% for predicting no change", "least_change_taken_as_resolved": "7%"}, "dielectric constant κ": {"bar": "missed, with an error in a change of 37% (45% among films), against a bar of 15% and 90% for predicting no change", "least_change_taken_as_resolved": "45%"}, "Tauc gap": {"bar": "missed, with an error in a change of 23%, against a bar of 9% and 39% for predicting no change", "least_change_taken_as_resolved": "26%"}, "mean bond length": {"bar": "missed, with an error in a change of 2.7% among films, against a bar of 2% and 22% for predicting no change", "least_change_taken_as_resolved": "4%"}, "mean coordination number": {"bar": "missed, with an error in a change of 13% (15% among films), against a bar of 10% and 69% for predicting no change", "least_change_taken_as_resolved": "17%"}}}, "atoms_in_the_cell": {"La": 13, "N": 15, "O": 45, "Si": 24}, "density_g_per_cm3": 4.289, "youngs_modulus_gpa": 110.96, "mean_coordination": 5.135, "mean_bond_length_angstrom": 2.12, "formation_energy_ev_per_atom": -2.788, "static_dielectric_constant": 12.943, "refractive_index": 1.88, "tauc_gap_ev": 4.624, "bulk_modulus_gpa": 94.947, "shear_modulus_gpa": 42.506, "electronic_dielectric_constant": 3.449, "hse06_gap_between_levels_at_gamma_ev": 4.401, "failures": [], "structure_from_the_learned_potential": {"cubic_cell_side_angstrom": 10.97, "positions_angstrom": {"La": [[8.723, 7.903, 3.533], [1.757, 10.675, 0.049], [5.56, 6.703, 5.468], [4.662, 1.265, 9.168], [1.414, 10.565, 6.179], [4.46, 9.929, 3.16], [7.221, 6.418, 10.257], [4.414, 6.027, 1.941], [10.878, 5.529, 8.969], [10.404, 3.181, 5.81], [9.666, 0.843, 8.564], [10.949, 4.989, 1.695], [4.025, 2.304, 5.196]], "N": [[5.297, 8.053, 0.671], [1.976, 3.806, 6.238], [3.044, 3.758, 8.822], [6.759, 4.777, 1.118], [0.791, 10.412, 8.431], [10.394, 10.006, 3.727], [8.207, 8.269, 0.832], [1.256, 7.507, 8.347], [6.495, 2.694, 5.369], [3.935, 10.288, 10.194], [5.476, 10.695, 7.535], [8.084, 7.362, 5.967], [10.034, 6.417, 0.024], [7.189, 0.293, 9.608], [3.591, 6.004, 7.274]], "O": [[8.149, 2.773, 7.56], [2.283, 2.92, 2.587], [6.367, 1.978, 0.409], [5.783, 0.949, 3.614], [2.109, 5.847, 2.554], [3.548, 4.932, 0.24], [8.39, 9.802, 5.278], [6.098, 8.671, 9.239], [8.909, 5.47, 3.006], [1.783, 6.342, 5.221], [5.261, 3.517, 7.434], [3.502, 7.666, 3.711], [10.93, 3.331, 3.611], [4.725, 3.19, 2.011], [9.893, 5.267, 6.498], [8.059, 9.616, 7.812], [10.066, 8.78, 9.685], [10.142, 0.661, 6.014], [10.807, 1.148, 10.523], [6.404, 5.699, 3.581], [5.471, 8.943, 5.41], [6.595, 8.549, 2.944], [7.228, 3.098, 2.832], [3.58, 0.718, 1.88], [9.676, 3.229, 0.913], [3.719, 7.637, 9.467], [10.83, 8.935, 1.194], [4.001, 4.866, 4.884], [6.467, 10.439, 1.194], [1.504, 1.382, 4.533], [7.174, 5.032, 6.572], [0.26, 1.282, 2.015], [0.442, 2.692, 8.037], [1.052, 4.265, 10.617], [5.486, 5.352, 9.212], [10.263, 8.726, 6.971], [3.711, 10.774, 5.406], [0.635, 7.757, 3.443], [8.689, 0.801, 0.977], [2.845, 1.526, 7.356], [2.951, 2.38, 0.076], [8.626, 6.255, 8.44], [8.508, 1.183, 4.069], [1.977, 9.764, 2.371], [3.392, 8.782, 7.052]], "Si": [[9.781, 8.059, 0.192], [6.875, 3.407, 6.805], [2.921, 7.513, 8.06], [7.014, 1.85, 4.069], [0.506, 9.256, 2.703], [4.668, 8.774, 10.189], [7.465, 4.892, 2.685], [2.597, 3.933, 10.46], [2.762, 5.229, 5.888], [0.972, 2.14, 3.228], [6.7, 8.805, 1.32], [2.017, 2.911, 7.664], [10.064, 1.704, 0.881], [6.254, 3.213, 1.419], [3.427, 2.252, 1.653], [8.679, 8.811, 6.561], [0.193, 8.846, 8.43], [6.671, 10.055, 8.547], [2.043, 6.939, 3.726], [4.593, 9.817, 6.426], [8.497, 5.984, 6.855], [9.428, 10.946, 4.696], [7.251, 0.557, 0.276], [4.389, 4.743, 8.263]]}}, "structure_relaxed_by_dft": {"cubic_cell_side_angstrom": 10.97, "positions_angstrom": {"La": [[8.733, 7.912, 3.526], [1.749, 10.664, 0.029], [5.55, 6.721, 5.466], [4.654, 1.27, 9.178], [1.426, 10.561, 6.172], [4.48, 9.935, 3.143], [7.236, 6.399, 10.266], [4.404, 6.011, 1.956], [10.88, 5.537, 8.96], [10.428, 3.175, 5.806], [9.644, 0.836, 8.558], [10.958, 4.974, 1.681], [4.022, 2.32, 5.178]], "N": [[5.302, 8.026, 0.671], [1.984, 3.808, 6.235], [3.049, 3.756, 8.823], [6.763, 4.787, 1.141], [0.804, 10.408, 8.435], [10.419, 10.035, 3.734], [8.209, 8.257, 0.836], [1.254, 7.499, 8.333], [6.487, 2.671, 5.389], [3.94, 10.286, 10.228], [5.464, 10.709, 7.551], [8.087, 7.361, 5.963], [10.048, 6.418, 0.018], [7.194, 0.297, 9.612], [3.589, 6.001, 7.276]], "O": [[8.146, 2.789, 7.591], [2.275, 2.94, 2.57], [6.377, 1.978, 0.429], [5.79, 0.96, 3.592], [2.093, 5.836, 2.571], [3.531, 4.933, 0.246], [8.398, 9.806, 5.264], [6.101, 8.675, 9.243], [8.927, 5.497, 3.001], [1.779, 6.362, 5.237], [5.26, 3.516, 7.441], [3.495, 7.676, 3.712], [10.923, 3.334, 3.603], [4.73, 3.197, 2.015], [9.886, 5.249, 6.491], [8.052, 9.627, 7.801], [10.066, 8.778, 9.681], [10.138, 0.672, 6.03], [10.797, 1.145, 10.519], [6.421, 5.711, 3.598], [5.494, 8.96, 5.419], [6.599, 8.545, 2.947], [7.243, 3.106, 2.856], [3.57, 0.732, 1.92], [9.652, 3.214, 0.921], [3.711, 7.645, 9.461], [10.814, 8.942, 1.2], [3.995, 4.884, 4.858], [6.459, 10.421, 1.187], [1.508, 1.39, 4.526], [7.162, 5.029, 6.562], [0.266, 1.278, 2.01], [0.448, 2.686, 8.031], [1.037, 4.241, 10.604], [5.491, 5.345, 9.226], [10.262, 8.742, 6.968], [3.711, 10.778, 5.395], [0.631, 7.773, 3.442], [8.692, 0.764, 0.995], [2.849, 1.523, 7.349], [2.958, 2.37, 0.071], [8.615, 6.245, 8.433], [8.523, 1.197, 4.073], [1.987, 9.752, 2.34], [3.396, 8.779, 7.039]], "Si": [[9.78, 8.062, 0.192], [6.87, 3.404, 6.813], [2.921, 7.51, 8.048], [7.021, 1.848, 4.081], [0.508, 9.274, 2.7], [4.668, 8.764, 10.199], [7.478, 4.905, 2.695], [2.591, 3.925, 10.454], [2.765, 5.234, 5.884], [0.974, 2.146, 3.219], [6.7, 8.785, 1.32], [2.028, 2.911, 7.657], [10.056, 1.688, 0.886], [6.27, 3.216, 1.44], [3.43, 2.26, 1.653], [8.675, 8.818, 6.553], [0.198, 8.844, 8.425], [6.667, 10.066, 8.549], [2.032, 6.945, 3.733], [4.597, 9.831, 6.425], [8.49, 5.977, 6.843], [9.438, 10.957, 4.701], [7.251, 0.547, 0.285], [4.391, 4.746, 8.267]]}}, "run_times": ["melt and quench on the learned potential PET-MAD-S 1.6 (with VASP's single points, to correct its pressure), 6 runs (97 to 102 atoms): 5,275 to 6,925 s each on 4 vCPUs (AMD EPYC).", "r²SCAN+rVV10 relaxation in VASP, 6 runs (97 to 102 atoms): 302 to 851 s each on 16 vCPUs (AMD EPYC, Intel Xeon).", "r²SCAN response to a field in VASP, 4 runs (97 to 102 atoms): 1,239 to 2,644 s each on 16 vCPUs (AMD EPYC, Intel Xeon).", "r²SCAN+rVV10 force constants in VASP, 4 runs (97 to 102 atoms): 606 to 1,259 s each on 16 vCPUs (AMD EPYC, Intel Xeon).", "r²SCAN+rVV10 elastic constants in VASP, 6 runs (97 to 102 atoms): 767 to 1,830 s each on 16 vCPUs (AMD EPYC, Intel Xeon).", "HSE06 levels in VASP, 4 runs (97 to 102 atoms): 203 to 300 s each on 16 vCPUs (AMD EPYC, Intel Xeon).", "r²SCAN optical spectrum in VASP, 4 runs (97 to 102 atoms): 960 to 1,346 s each on 16 vCPUs (AMD EPYC, Intel Xeon)."]}